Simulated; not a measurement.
{"formula": "Sc3Ga4", "space_group": "I4/mmm", "property": "plasma frequency and Fermi velocity", "method": {"name": "r²SCAN", "program": "The DFT code and BoltzTraP2 26.3.1", "known_error": "In our tests on 28 metals, its plasma frequencies missed the measured ones by 13% in the median and were mostly too high, most of all in the magnets Fe and FeSn, at 1.7 and 2.6 times the measured."}, "notes": ["BoltzTraP2 interpolated the bands from 405 irreducible k-points. The sums over the Fermi surface are at 300 K, without spin–orbit coupling. The plasma frequency is Drude's, unscreened. All electrons are taken to have one mean free path λ, which isn't calculated. Correlations that make electrons heavier are left out."], "values": {"plasma_frequency_eV": 4.25, "rms_fermi_velocity_1e5_m_per_s": 4.67, "resistivity_times_mean_free_path_1e-16_ohm_m2": 13.7, "lowest_plasma_frequency_eV": 4.11, "highest_plasma_frequency_eV": 4.53, "resistivity_times_mean_free_path_along_best_axis_1e-16_ohm_m2": 13.5, "resistivity_times_mean_free_path_along_worst_axis_1e-16_ohm_m2": 13.9}, "structure": {"cell": {"a": 6.638, "c": 6.059}, "sites": [["Sc", "2a", 0, 0, 0], ["Sc", "4d", 0, 0.5, 0.25], ["Ga", "8h", 0.3034, 0.3034, 0]], "relaxed_in": "r²SCAN", "starting_structure": "a calculated one from the Alexandria database"}, "ground_state": {"method": "r²SCAN", "program": "dft", "energy_above_hull_meV_per_atom": 56, "magnetic_order": "none"}, "notes_on_the_results": {"notes": ["The plasma frequency is 4.11 eV in the ab plane and 4.53 along c, with a root mean square of 4.25. On their own k-mesh, these sums have 0.61 states per eV and atom at the Fermi level.", "The resistivity times λ is 13.5 × 10⁻¹⁶ Ω m² in the ab plane and 13.9 along c, with a harmonic mean of 13.7.", "The remaining notes are on the crystal's structure and ground state.", "Another structure of this formula, one from Alexandria in space group Immm, lies 27 meV per atom below the crystal."]}, "run_times": {"this_property": ["r²SCAN single point with band energies, 2 runs (7 atoms, 7×7×7 k-mesh): 14 s (bands at 66 k-points) and 19 s (bands at 150 k-points) on 4 vCPUs (Intel Xeon).", "r²SCAN single point with band energies, 3 runs (7 atoms, 7×7×7 k-mesh): from 13 s (bands at 405 k-points) to 17 s (bands at 320 k-points) on 16 vCPUs (Intel Xeon), summing to 43 s.", "BoltzTraP2, band interpolation and Boltzmann transport, 3 runs (7 atoms, 4 bands): from 6 s (66 irreducible k-points) to 6 s (405 irreducible k-points) on 4 vCPUs, summing to 18 s.", "Together these used 15 vCPU-minutes."]}}